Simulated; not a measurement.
{"formula": "Rb2KMnO4", "space_group": "Imm2", "property": "effective masses", "method": {"name": "r²SCAN+U without spin–orbit coupling or phonons, as the bare bands' conductivity masses, averaged over each edge's carriers at 300 K", "program": "The DFT code and BoltzTraP2 26.3.1"}, "notes": ["A carrier's mass is the harmonic mean over directions.", "The distance to the next band is the least at one k-point, among the states within 0.1 eV of the edge.", "A density-of-states mass is that of one band with both spins which would hold as many carriers.", "The moments are held in their order, which a real crystal may have lost at 300 K. Another order, even of nearly the same energy, can halve or double a heavy mass.", "These masses can depend strongly on the U, and with the same U two codes differed by a quarter in one of our tests. Real carriers in such a crystal may hop as small polarons, which are left out.", "Coordinates of k are in the reciprocal axes of the conventional cell.", "The remaining notes are on the crystal's structure and ground state.", "In our tests on oxides, the gap in r²SCAN with a U missed measured ones by 0.5 eV on average, and was about as often too wide as too narrow.", "r²SCAN+U can choose the wrong magnetic order, or give one to a crystal that really has none."], "caution": "Some of these results are doubtful; see the notes after them.", "structure": {"cell": {"a": 6.122, "b": 8.209, "c": 6.43}, "sites": [["Rb", "4d", 0, 0.2406, 0], ["K", "2a", 0, 0, 0.4896], ["Mn", "2b", 0, 0.5, 0.555], ["O", "4c", 0.2776, 0, 0.211], ["O", "4d", 0, 0.3277, 0.4101]], "relaxed_in": "r²SCAN+U (U = 1.7 eV on Mn)", "starting_structure": "a calculated one, made by putting other elements into a structure from the Materials Project or the Crystallography Open Database and relaxing it with the learned potential PET-OMat"}, "values": {"electron_mass_mₑ": 5.9, "electron_masses_by_direction_mₑ": {"along b": 4.1, "along a": 6.6, "along c": 9.1}, "electron_density_of_states_mass_mₑ": 8.7, "effective_density_of_conduction_states_at_300_K_per_cm3": 6.5e+20, "conduction_bottom_at": "zone-boundary point k = (0, 1, 0)", "distance_to_the_next_conduction_band_of_its_spin_eV": 0.12, "distance_to_the_conduction_bottom_of_the_other_spin_eV": 0.27, "hole_mass_mₑ": 4.1, "hole_masses_by_direction_mₑ": {"along a": 2.6, "along b": 4.9, "along c": 7.6}, "hole_density_of_states_mass_mₑ": 2.5, "effective_density_of_valence_states_at_300_K_per_cm3": 9.9e+19, "valence_top_at": "zone-boundary point k = (0, 1, 0)", "distance_to_the_next_valence_band_of_its_spin_eV": 0.25, "distance_to_the_valence_top_of_the_other_spin_eV": 1.2}, "ground_state": {"method": "r²SCAN+U", "program": "dft", "energy_above_hull_meV_per_atom": 59, "magnetic_order": "ferromagnetic", "kind_of_order_is_decided_in_this_method": false}, "notes_on_the_results": {"notes": ["HSE06 puts the conduction bottom at Γ, so the electrons' masses may differ from these.", "The remaining notes are on the crystal's structure and ground state.", "The magnetic order is undecided, since the lowest states are too close to rank with confidence.", "The gap depends on the order: in r²SCAN+U and on the same k-points, another state, with opposed spins and no net moment, has a gap that is 0.15 eV wider."], "on_the_method": {"known_error": "We have no test on magnets or on bands as narrow as its electrons' and holes', whose masses depend strongly on the functional and the U, and whose real carriers often hop as small polarons."}}, "run_times": {"this_property": ["r²SCAN+U single point with band energies, 4 runs (8 atoms, 6×6×6 k-mesh, spin-polarised): from 13 s (bands at 64 k-points) to 37 s (bands at 320 k-points) on 16 vCPUs (Intel Xeon), summing to 1.9 min.", "r²SCAN+U single point with band energies, 2 runs (8 atoms, 6×6×6 k-mesh, spin-polarised): 22 s (bands at 1 k-point) and 29 s (bands at 15 k-points) on 4 vCPUs (Intel Xeon).", "BoltzTraP2, band interpolation and Boltzmann transport (8 atoms, 7 bands, 329 irreducible k-points): 7 s on 4 vCPUs (Intel Xeon).", "Together these used 35 vCPU-minutes."]}}